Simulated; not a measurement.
{"formula": "KAg5F8", "space_group": "P1", "property": "magnetic ordering temperature, exchange couplings and magnons", "method": {"name": "r²SCAN fit to collinear orders' energies, with a classical Monte Carlo", "program": "The DFT code and UppASD 6.0.2", "known_error": "Our tests had too few crystals with such spins to give its error."}, "notes": ["These values belong to the calculated collinear order, which may well not be the real one, and another order would have others.", "The couplings are from the energies of collinear orders, with the relaxed crystal held. 24 runs were made, in cells of up to 28 atoms. The k-meshes have 48 to 108 points.", "The Curie–Weiss temperature is much rougher than an ordering temperature, and can have the wrong sign where couplings compete.", "A coupling's neighbours are the number of such pairs that an atom of its first site has, on average.", "With the same couplings, quantum spins S would have mean-field and Curie–Weiss temperatures (S + 1)/S times as large as these classical ones.", "An element's sites are numbered as they come in the structure.", "The remaining notes are on the crystal's structure and ground state.", "r²SCAN can choose the wrong magnetic order, or give one to a crystal that really has none."], "caution": "Some of these results are doubtful; see the notes after them.", "structure": {"cell": {"a": 3.425, "b": 6.801, "c": 9.498, "alpha": 78, "beta": 79.03, "gamma": 86.04}, "sites": [["K", "1a", 0, 0, 0], ["Ag", "1a", 0.1117, 0.3543, 0.6743], ["Ag", "1a", 0.1083, 0.829, 0.6307], ["Ag", "1a", 0.4828, 0.5, 1.002], ["Ag", "1a", 0.72, 0.1847, 0.3735], ["Ag", "1a", 0.7791, 0.6716, 0.3315], ["F", "1a", 0.1353, 0.6945, 0.8659], ["F", "1a", 0.1614, 0.9478, 0.3637], ["F", "1a", 0.262, 0.4073, 0.3938], ["F", "1a", 0.4606, 0.7278, 0.1281], ["F", "1a", 0.5276, 0.2755, 0.8711], ["F", "1a", 0.6394, 0.6008, 0.5891], ["F", "1a", 0.6273, 0.0941, 0.6073], ["F", "1a", 0.8236, 0.2961, 0.1426]], "relaxed_in": "r²SCAN", "starting_structure": "a calculated one from the Alexandria database"}, "values": {"neel_temperature_K": null, "mean_field_temperature_K": null, "curie_weiss_temperature_K": -64, "model_keeps_the_order": null, "magnon_bandwidth_meV": null, "mean_spins_with_what_they_induce_μB": {"Ag3": 1.0, "Ag4": 1.0}, "chief_couplings": [{"pair": "Ag3–Ag4", "distance_Å": 3.93, "neighbours": 1, "spins": "opposed", "J_meV": -18.5}, {"pair": "Ag3–Ag4", "distance_Å": 4.24, "neighbours": 1, "spins": "parallel", "J_meV": 1.1}, {"pair": "Ag3–Ag4", "distance_Å": 6.64, "neighbours": 1, "spins": "opposed", "J_meV": 0.9}]}, "ground_state": {"method": "r²SCAN", "program": "dft", "energy_above_hull_meV_per_atom": 28, "magnetic_order": "antiferromagnetic"}, "notes_on_the_results": {"notes": ["They are fitted to E = −Σ J e·e over pairs of unit vectors, so a positive J favours parallel spins. There are 7 couplings, out to 6.6 Å, which take in those of longer bonds. Of the couplings, 4 are too small to tell from none, and taken as none. The fit has no separate term for 2 bonds within that reach, the shortest at 6.02 Å, so their couplings are either missing or taken in by others. The model lacks a coupling between spins two steps apart along a row of neighbours, at 6.9 Å, which no order in a merely doubled cell can show. The fit misses the energies by 0.72 meV per spin, where those energies span 21 meV per spin. So large a misfit could hide weak couplings that matter, so the results are rough. Divalent silver is like divalent copper, for which KCuF₃ came out over four times too warm, and it has hardly been tested here.", "All of one atom's couplings add up to: Ag3 +18.7, Ag4 +18.7 meV. In such a sum each counts as positive where it favours this order. In the model, parallel spins lie 18 meV per spin above this order, with the structure held.", "Cooled in UppASD, the model ends in a spiral or canted state, 0.91 meV per spin below this order. That gain is 8.8% of the cooled state's energy. In that state the Ag3–Ag4 pairs at 6.64 Å that are opposed in this order have a mean cosine of +1.00. The gain is under twice what the fit misses its own energies by, so it doesn't show which state is really lower.", "In a classical Monte Carlo (UppASD) the cooled state orders at 7.0 K, against 79 K in mean field. Since that state isn't the collinear order that was calculated, neither of its temperatures is given as a value. In one direction its order has next to no stiffness, since its layers or chains are hardly coupled or since couplings cancel, and a lone layer or chain of such spins never quite orders. So the Monte Carlo's figure is only an estimate: the temperature at which the order spreads across the finite sample that was simulated, or across one of its layers. Whether and where the real crystal orders would depend on its anisotropy and on quantum fluctuations, which are left out.", "The remaining notes are on the crystal's structure and ground state.", "The crystal's relaxation moved far from the starting structure.", "Without a U, the gap in r²SCAN of a compound with moments on an open d shell can be several times too narrow."]}, "run_times": {"this_property": ["r²SCAN single point, 24 runs (spin-polarised): from 10 s (14 atoms, 108 k-points) to 70 s (28 atoms, 56 k-points) on 16 vCPUs, summing to 16 min.", "UppASD, classical Heisenberg Monte Carlo temperature scan with the model's ground state (4 spins and 6 couplings per cell, supercells of some thousands of spins): 45 s on 16 vCPUs (AMD EPYC).", "Together these used 4.6 vCPU-hours."]}}